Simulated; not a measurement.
{"formula": "C15H17ClN2O", "space_group": "P-1", "property": "orbital make-up of the electronic states", "method": {"name": "r²SCAN+rVV10, with Löwdin's projections of the states", "program": "our DFT code", "known_error": "In our tests on 61 crystals, our DFT code and VASP agreed within 0.05 eV on a centre and 1 point on a share nine times in ten, but another choice of orbitals often changes a share by 10 to 60% of itself, and typically moves a centre by 0.1 eV, or by 0.3 for an early metal's d and 0.7 for a metal's p."}, "notes": ["Our DFT code projects the states on free atoms' orbitals, made orthogonal by Löwdin's method, and our own script averages over energy, so counts and shares are approximate.", "A shell's centre is the mean energy of the middle 80% of its filled states, over all its element's atoms, and its marks are the means around their 10% and 90% points. Its count includes its share of the bonds, so a formally empty shell has one too.", "Energies are from the valence-band top, and states are counted down to −12 eV. A shell may have gaps between its marks, so its centre is a mean and needn't be a level. Weight in a distant band can pull a mark far out, and the centre too.", "The shares of the highest filled and the lowest empty state are means over any states that are degenerate with them. Those within 0.3 eV can differ, since a flatter band nearby can outweigh that state.", "The rest of the states lies in shells that aren't named, such as most elements' outer s, or in no orbital, as between the atoms."], "caution": "Some of these results are doubtful; see the notes after them.", "values": {"filled_shells": {"C 2p": {"electrons_per_atom": 2.8, "centre_eV": -5.59, "lower_mark_eV": -9.8, "upper_mark_eV": -1.8}, "H 1s": {"electrons_per_atom": 0.6, "centre_eV": -6.4, "lower_mark_eV": -10.0, "upper_mark_eV": -4.1}, "O 2p": {"electrons_per_atom": 5.0, "centre_eV": -4.67, "lower_mark_eV": -8.3, "upper_mark_eV": -2.3}, "N 2p": {"electrons_per_atom": 3.5, "centre_eV": -6.82, "lower_mark_eV": -11.0, "upper_mark_eV": -1.7}, "Cl 3p": {"electrons_per_atom": 5.7, "centre_eV": -1.84, "lower_mark_eV": -2.5, "upper_mark_eV": -1.7}}, "shares_within_0.3_eV_of_the_valence_band_top_percent": {"C 2p": 63, "N 2p": 35, "the rest": 1}, "shares_within_0.3_eV_of_the_conduction_band_bottom_percent": {"C 2p": 79, "N 2p": 12, "H 1s": 6, "the rest": 3}, "shares_of_the_highest_filled_state_percent": {"C 2p": 63, "N 2p": 35, "O 2p": 1, "the rest": 1}, "shares_of_the_lowest_empty_state_percent": {"C 2p": 79, "N 2p": 11, "H 1s": 6, "Cl 3p": 1, "the rest": 3}}, "structure": {"cell": {"a": 6.856, "b": 9.371, "c": 11.215, "alpha": 67.72, "beta": 82.97, "gamma": 76.04}, "sites": [["C", "2i", 0.0449, 0.0681, 0.1968], ["C", "2i", 0.1205, 0.8935, 0.2445], ["C", "2i", 0.1588, 0.8174, 0.1568], ["C", "2i", 0.1772, 0.6463, 0.5837], ["C", "2i", 0.1912, 0.6696, 0.4547], ["C", "2i", 0.2239, 0.4732, 0.8122], ["C", "2i", 0.2273, 0.4953, 0.6807], ["C", "2i", 0.2351, 0.6588, 0.1768], ["C", "2i", 0.2546, 0.5362, 0.4166], ["C", "2i", 0.2698, 0.6104, 0.0623], ["C", "2i", 0.2788, 0.3238, 0.9035], ["C", "2i", 0.2893, 0.3622, 0.6428], ["C", "2i", 0.2995, 0.3882, 0.5098], ["C", "2i", 0.3367, 0.1921, 0.8657], ["C", "2i", 0.3427, 0.2105, 0.7375], ["H", "2i", 0.1149, 0.9047, 0.7754], ["H", "2i", 0.0614, 0.1189, 0.0924], ["H", "2i", 0.1212, 0.9042, 0.4194], ["H", "2i", 0.1291, 0.7486, 0.6115], ["H", "2i", 0.1276, 0.123, 0.2387], ["H", "2i", 0.1253, 0.6007, 0.0374], ["H", "2i", 0.1334, 0.8932, 0.0572], ["H", "2i", 0.1816, 0.5762, 0.8394], ["H", "2i", 0.2804, 0.3071, 1.0046], ["H", "2i", 0.3085, 0.0753, 0.4301], ["H", "2i", 0.3171, 0.9507, 0.5692], ["H", "2i", 0.3408, 0.4324, 0.2827], ["H", "2i", 0.3479, 0.2874, 0.4797], ["H", "2i", 0.3722, 0.4957, 0.0834], ["H", "2i", 0.3278, 0.6982, 0.9791], ["H", "2i", 0.378, 0.0749, 0.9381], ["H", "2i", 0.3896, 0.1084, 0.709], ["O", "2i", 0.2244, 0.019, 0.5007], ["N", "2i", 0.1433, 0.8275, 0.3714], ["N", "2i", 0.2796, 0.5411, 0.2888], ["Cl", "2i", 0.4837, 0.2004, 0.2669]], "relaxed_in": "r²SCAN+rVV10", "starting_structure": "a measured one from the Crystallography Open Database"}, "ground_state": {"method": "r²SCAN+rVV10", "program": "our DFT code", "energy_above_hull_meV_per_atom": 143, "magnetic_order": "none"}, "notes_on_the_results": {"notes": ["What a shell has below the lowest energy that is counted, as in the 2s bands of N, O and F, is left out, so its count can be short. That limit may run through a band here, so the marks and centres of N 2p may depend on it.", "The remaining notes are on the crystal's structure and ground state.", "Its volume ends 6% smaller than in the measured structure from which it began. The calculation leaves out thermal and zero-point expansion.", "In our tests on crystals of molecules, so narrow a gap in r²SCAN+rVV10 was typically 25 to 40% narrower than HSE06's, which may itself be too narrow."]}, "run_times": {"this_property": ["Our DFT code, r²SCAN+rVV10 single point with density of states (72 atoms, 36 k-points, 378-point k-mesh for the density of states): 3.4 min on 16 vCPUs (AMD EPYC)."]}}